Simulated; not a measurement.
{"formula": "C13H12FNO4", "space_group": "P-1", "property": "effective masses", "method": {"name": "r²SCAN+rVV10 without spin–orbit coupling or phonons, as the bare bands' conductivity masses, averaged over each edge's carriers at 300 K", "program": "The DFT code and BoltzTraP2 26.3.1"}, "notes": ["A carrier's mass is the harmonic mean over directions.", "The distance to the next band is the least at one k-point, among the states within 0.1 eV of the edge.", "Values are capped at 50 mₑ. A heavier mass is only rough, and the interpolation's noise can make it far too light.", "Coordinates of k are in the reciprocal axes of the conventional cell.", "The remaining notes are on the crystal's structure and ground state.", "In a crystal of molecules, the gap in r²SCAN+rVV10 was typically 35 to 45% narrower than by G₀W₀ in our tests."], "structure": {"cell": {"a": 6.223, "b": 9.251, "c": 10.634, "alpha": 87.98, "beta": 79.11, "gamma": 72.24}, "sites": [["C", "2i", 0.0273, 0.1377, 0.1766], ["C", "2i", 0.0267, 0.6133, 0.3209], ["C", "2i", 0.0821, 0.3154, 0.5605], ["C", "2i", 0.0714, 0.9866, 0.7691], ["C", "2i", 0.0935, 0.3693, 0.7797], ["C", "2i", 0.2608, 0.6566, 0.7035], ["C", "2i", 0.2848, 0.0858, 0.1402], ["C", "2i", 0.2771, 0.7176, 0.9289], ["C", "2i", 0.3104, 0.2306, 0.546], ["C", "2i", 0.3235, 0.2837, 0.7603], ["C", "2i", 0.3847, 0.4433, 0.2077], ["C", "2i", 0.3882, 0.6454, 0.805], ["C", "2i", 0.4363, 0.2136, 0.6423], ["H", "2i", -0.0097, 0.3269, 0.482], ["H", "2i", 0.0113, 0.4207, 0.8732], ["H", "2i", 0.0082, 0.0268, 0.6813], ["H", "2i", 0.0176, 0.0809, 0.8381], ["H", "2i", 0.2584, 0.9455, 0.7459], ["H", "2i", 0.3054, 0.4476, 0.125], ["H", "2i", 0.3384, -0.0159, 0.0792], ["H", "2i", 0.3445, 0.1744, 0.0888], ["H", "2i", 0.335, 0.5216, 0.3876], ["H", "2i", 0.359, 0.0591, 0.2262], ["H", "2i", 0.417, 0.2727, 0.8381], ["H", "2i", 0.3838, 0.8521, 0.3753], ["O", "2i", 0.0348, 0.7401, 0.7305], ["O", "2i", 0.0562, 0.8069, 0.939], ["O", "2i", 0.3371, 0.5925, 0.5991], ["O", "2i", 0.3621, 0.7009, 0.0249], ["N", "2i", 0.2579, 0.5245, 0.3101], ["F", "2i", 0.4147, 0.1612, 0.4311]], "relaxed_in": "r²SCAN+rVV10", "starting_structure": "a measured one from the Crystallography Open Database"}, "values": {"electron_mass_mₑ": 4.9, "electron_masses_by_direction_mₑ": {"along [10−1]": 1.7, "at 24° from a": "over 50", "at 9° from b": "over 50"}, "electron_density_of_states_mass_mₑ": 8.8, "effective_density_of_conduction_states_at_300_K_per_cm3": 6.5e+20, "conduction_bottom_at": "zone-boundary point k = (0.5, 0, 0)", "distance_to_the_next_conduction_band_eV": 0.18, "hole_mass_mₑ": 5.2, "hole_masses_by_direction_mₑ": {"at 17° from a": 2.6, "at 6° from c": 5.5, "at 2° from the normal to the ac plane": "over 50"}, "hole_density_of_states_mass_mₑ": 5.5, "effective_density_of_valence_states_at_300_K_per_cm3": 3.2e+20, "valence_top_at": "zone-boundary point k = (0, 0, 0.5)", "distance_to_the_next_valence_band_eV": 0.01}, "ground_state": {"method": "r²SCAN+rVV10", "program": "dft", "energy_above_hull_meV_per_atom": 234, "magnetic_order": "none"}, "notes_on_the_results": {"notes": ["Electrons, whose edge lies at the zone-boundary point k = (0.5, 0, 0): 1.71 mₑ along [10−1], 55 at 24° from a and 170 at 9° from b, with a harmonic mean of 4.91. Their density-of-states mass, with all bands and valleys, is 8.76 mₑ. At the edge's own wavevector, the next band lies 0.39 eV higher. Among the states within 0.1 eV of the edge, that vertical distance falls to about 0.18 eV.", "Holes, whose edge lies at the zone-boundary point k = (0, 0, 0.5): 2.65 mₑ at 17° from a, 5.48 at 6° from c and 55 at 2° from the normal to the ac plane, with a harmonic mean of 5.19. Their density-of-states mass, with all bands and valleys, is 5.51 mₑ. At the edge's own wavevector, the next band lies 0.13 eV lower. Among the states within 0.1 eV of the edge, that vertical distance falls to about 0.01 eV."], "on_the_method": {"known_error": "We have no test on crystals of molecules or on bands as narrow as its electrons' and holes', whose masses depend strongly on the functional, and whose real carriers often hop as small polarons."}}, "run_times": {"this_property": ["r²SCAN+rVV10 single point with band energies, 6 runs (62 atoms, 18 k-points): from 15 s (bands at 1 k-point) to 2.7 min (bands at 307 k-points) on 16 vCPUs (Intel Xeon), summing to 7.8 min.", "BoltzTraP2, band interpolation and Boltzmann transport (62 atoms, 4 bands, 430 irreducible k-points): 4 s on 4 vCPUs (AMD EPYC).", "Together these used 2.1 vCPU-hours."]}}